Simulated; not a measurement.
{"formula": "NaPbVO4", "space_group": "P2_1/m", "property": "effective masses", "method": {"name": "r²SCAN+rVV10 without spin–orbit coupling or phonons, as the bare bands' conductivity masses, averaged over each edge's carriers at 300 K", "program": "The DFT code and BoltzTraP2 26.3.1", "known_error": "Without spin–orbit coupling, masses in compounds of Tl, Pb, Bi, Po or At can be far off, and in our tests on two lead chalcogenides were about four times the measured ones or more."}, "notes": ["A carrier's mass is the harmonic mean over directions.", "The distance to the next band is the least at one k-point, among the states within 0.1 eV of the edge.", "Spin–orbit coupling on its heavy atoms can change the masses markedly.", "Coordinates of k are in the reciprocal axes of the conventional cell.", "The remaining notes are on the crystal's structure and ground state.", "In a chromate or an alkali metal's vanadate, the gap in r²SCAN+rVV10 can be too wide, as four were by 15 to 23% in our tests.", "With spin–orbit coupling a gap in r²SCAN+rVV10 is usually too narrow, so it needn't be nearer the real one than the gap without."], "structure": {"cell": {"a": 5.884, "b": 5.723, "c": 6.674, "beta": 108.13}, "sites": [["Na", "2e", 0.1839, 0.25, 0.0567], ["Pb", "2e", 0.2714, 0.25, 0.5843], ["V", "2e", 0.7281, 0.25, 0.1692], ["O", "2e", 0.5535, 0.25, 0.3287], ["O", "2e", 0.5616, 0.25, 0.9102], ["O", "4f", 0.0833, 0.5115, 0.7712]], "relaxed_in": "r²SCAN+rVV10", "starting_structure": "a calculated one from the Alexandria database"}, "values": {"electron_mass_mₑ": 2.3, "electron_masses_by_direction_mₑ": {"along [101]": 1.5, "at 7° from [10−1]": 2.9, "along b": 3.5}, "electron_density_of_states_mass_mₑ": 3.3, "effective_density_of_conduction_states_at_300_K_per_cm3": 1.5e+20, "conduction_bottom_at": "near k = (0, 0.16, 0.5)", "distance_to_the_next_conduction_band_eV": 0.08, "hole_mass_mₑ": 1.9, "hole_masses_by_direction_mₑ": {"at 6° from the normal to the ab plane": 1.2, "at 6° from a": 2.2, "along b": 3.2}, "hole_density_of_states_mass_mₑ": 3.4, "effective_density_of_valence_states_at_300_K_per_cm3": 1.5e+20, "valence_top_at": "near k = (0.5, 0.2, −0.5)", "distance_to_the_next_valence_band_eV": 0.0}, "ground_state": {"method": "r²SCAN+rVV10", "program": "dft", "energy_above_hull_meV_per_atom": 41, "magnetic_order": "none"}, "run_times": {"this_property": ["r²SCAN+rVV10 single point with band energies, 5 runs (14 atoms, 40 k-points): from 6 s (bands at 77 k-points) to 18 s (bands at 320 k-points) on 16 vCPUs (Intel Xeon), summing to 58 s.", "r²SCAN+rVV10 single point with band energies (14 atoms, 40 k-points, bands at 1 k-point): 10 s on 4 vCPUs (Intel Xeon).", "BoltzTraP2, band interpolation and Boltzmann transport (14 atoms, 8 bands, 574 irreducible k-points): 8 s on 4 vCPUs (Intel Xeon).", "Together these used 17 vCPU-minutes."]}}